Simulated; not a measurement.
{"formula": "TaNb2Mo", "space_group": "P4/mmm", "property": "Bader charges", "method": {"name": "r²SCAN, with Bader's analysis of the density", "program": "our DFT code", "known_error": "In our tests on over 100 crystals, our DFT code's and VASP's mean charges of an element differed by 0.01 e in the median, and by about 0.3 e at most, in perchlorates, where our DFT code's match a calculation with all the electrons."}, "notes": ["A Bader charge is not an oxidation state: in a salt it's usually smaller, and in an alloy it also counts how the atoms share the space.", "Our own script averages the atoms' charges, and gives any maximum of the density on a bond between two like atoms of a non-metal or metalloid to those atoms.", "Electrons between the atoms, as in an electride, count as an atom's unless the density has a maximum there.", "The values leave out spin–orbit coupling."], "caution": "The crystal's structure or ground state is in some doubt; see the notes after the results.", "structure": {"cell": {"a": 3.243, "c": 6.59}, "sites": [["Ta", "1a", 0, 0, 0], ["Nb", "2h", 0.5, 0.5, 0.2598], ["Mo", "1b", 0, 0, 0.5]], "relaxed_in": "r²SCAN", "starting_structure": "a calculated one from the Alexandria database"}, "values": {"mean_charges_e": {"Ta": -0.09, "Nb": 0.33, "Mo": -0.58}, "mean_basin_volumes_Å3": {"Ta": 18.6, "Nb": 16.1, "Mo": 18.4}}, "ground_state": {"method": "r²SCAN", "program": "our DFT code", "energy_above_hull_meV_per_atom": 31, "magnetic_order": "none"}, "notes_on_the_results": {"notes": ["The remaining notes are on the crystal's structure and ground state.", "Another structure of this formula, one from Alexandria in space group I4/mmm, lies 8 meV per atom below the crystal."]}, "run_times": {"this_property": ["Our DFT code, r²SCAN single point with Bader charges (4 atoms, 2,800 k-points): 24 s on 4 vCPUs (Intel Xeon)."]}}